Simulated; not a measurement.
{"formula": "RbKCuAs", "space_group": "P2_1/m", "property": "band gap", "method": {"name": "HSE06, without phonons or spin–orbit coupling, but for the values that name the coupling", "program": "dft", "known_error": "In our tests on 80 compounds of Cu or Ag, HSE06 missed the measured gap by 0.35 eV on average, and was usually too narrow."}, "values": {"band_gap_eV": 1.86, "gap_type": "direct", "valence_top_at": "Γ", "conduction_bottom_at": "Γ", "least_direct_gap_eV": 1.86, "band_gap_with_spin_orbit_eV": 1.86}, "structure": {"cell": {"a": 6.058, "b": 5.874, "c": 6.719, "beta": 107.31}, "sites": [["Rb", "2e", 0.4505, 0.25, 0.8239], ["K", "2e", 0.8007, 0.25, 0.5027], ["Cu", "2a", 0, 0, 0], ["As", "2e", 0.2127, 0.25, 0.2516]], "relaxed_in": "r²SCAN+rVV10", "starting_structure": "a calculated one from the Open Quantum Materials Database"}, "ground_state": {"method": "r²SCAN+rVV10", "program": "dft", "energy_above_hull_meV_per_atom": 0, "band_gap_eV": 1.29, "magnetic_order": "none"}, "notes_on_the_results": {"notes": ["Spin–orbit coupling doesn't change the gap in r²SCAN on this structure, and so is taken not to change HSE06's."]}, "run_times": {"this_property": ["HSE06 single point with band energies (8 atoms, 80 k-points, bands at 5 k-points): 30 s on 16 vCPUs (Intel Xeon).", "r²SCAN single point, 2 runs (8 atoms): 10 s (40 k-points) and 34 s (180 k-points) on 4 vCPUs (Intel Xeon).", "r²SCAN single point with band energies, 2 runs (8 atoms, 40 k-points): 17 s (bands at 32 k-points) and 25 s (bands at 113 k-points) on 4 vCPUs (Intel Xeon).", "r²SCAN+SOC single point with band energies (8 atoms, 40 k-points, with a search for the band edges over many further k-points): 9 s on 16 vCPUs (Intel Xeon).", "Together these used 16 vCPU-minutes.", "Of these, the runs added for a study of the band edges with spin–orbit coupling (methods run: r²SCAN, r²SCAN+SOC) used 8.1 vCPU-minutes.", "A calculation may also rest on runs that weren't added for it."]}}